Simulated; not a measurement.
{"formula": "PbTi3O7", "space_group": "P2_1/m", "property": "point defect", "of": {"defect": "interstitial Ti"}, "method": {"name": "HSE06 supercell at one k-point, with the atoms held where r²SCAN left them after a search in PBEsol, and corrected for its size", "program": "VASP 6.6.1, with our DFT code for the band gap and the permittivities, and pydefect 0.10.1 for the correction", "known_error": "This sort of defect wasn't checked systematically, but donors' levels deeper than 0.1 eV were 0.3 eV from measured ones on average, and anion vacancies' 0.5 eV."}, "notes": ["Charges from +4 to 0 were calculated, in a supercell of 88 atoms whose images lie 10.1 Å apart. There, at one mean-value k-point, away from Γ, VASP relaxed 13 defect structures with PBEsol, and then, with r²SCAN, the best at each charge that the defect held. A relaxation stops, often at its first step in the second functional, once it is predicted to gain under 4 meV more in the first or 8 meV in the second, and that gain is counted. One that runs out of steps may have up to 50 meV left. The size correction (after Kumagai and Oba) uses a static permittivity of 32 to 65 by axis.", "VASP then ran HSE06 on three of the defect's structures and on the perfect cell, with the atoms held. Those are the states that were stable in r²SCAN or might become so, and the hybrid hasn't tested any other charge. The valence-band top is the perfect cell's highest level, moved by r²SCAN's step from its k-point to the true top, and the gap of 3.3 eV is HSE06's by our DFT code. These values leave out spin–orbit coupling, which hardly changes the ground state's gap.", "Where Ti has a partly filled d or f shell, its levels are less sure, since its structures and spins are r²SCAN's, and a hybrid too can misplace such a shell.", "Each charge's spin was chosen in PBEsol, at a k-point that splits degenerate levels, so a higher one may be the true one. Only its likeliest places were calculated, so a lower one may have been missed. Only the nearest neighbours are listed, so longer bonds may be left out.", "In such a compound of Pb and Ti, HSE06's gap may be too wide as well as too narrow, and the levels' depths err with it.", "The remaining notes are on the crystal's structure and ground state.", "The gap in r²SCAN is typically 20 to 30% too narrow, by our tests."], "caution": "Some of these results are doubtful; see the notes after them.", "structure": {"cell": {"a": 6.608, "b": 3.805, "c": 10.756, "beta": 98.2}, "sites": [["Pb", "2e", 0.0043, 0.25, 0.1503], ["Ti", "2e", 0.2537, 0.25, 0.6553], ["Ti", "2e", 0.5516, 0.25, 0.8986], ["Ti", "2e", 0.6942, 0.25, 0.5653], ["O", "2e", 0.2505, 0.25, 0.8237], ["O", "2e", 0.3556, 0.25, 0.4788], ["O", "2e", 0.4739, 0.25, 0.0732], ["O", "2e", 0.566, 0.25, 0.7143], ["O", "2e", 0.7444, 0.25, 0.383], ["O", "2e", 0.8324, 0.25, 0.9443], ["O", "2e", 0.9552, 0.25, 0.6291]], "relaxed_in": "r²SCAN", "starting_structure": "a calculated one from the Materials Project"}, "values": {"host_band_gap_eV": 3.31, "stable_charges": null, "transition_levels": [{"charges": "+4/+3", "above_valence_band_eV": 2.74, "below_conduction_band_eV": 0.57}, {"charges": "+3/+2", "above_valence_band_eV": 3.17, "below_conduction_band_eV": 0.14}, {"charges": "+2/+1", "above_valence_band_eV": null, "below_conduction_band_eV": null}, {"charges": "+1/0", "above_valence_band_eV": null, "below_conduction_band_eV": null}]}, "ground_state": {"method": "r²SCAN", "program": "our DFT code", "energy_above_hull_meV_per_atom": 0, "magnetic_order": "none"}, "notes_on_the_results": {"notes": ["As the Fermi level rises through the gap, the defect's charge seems to go from +4 to +3, then +2, then +1, then 0. (+4/+3) lies 2.74 eV above the valence-band top and 0.57 eV below the conduction-band bottom. (+3/+2) lies 3.17 eV above the valence-band top and 0.14 eV below the conduction-band bottom. (+2/+1) isn't settled: at a charge of +1, its electron might trap itself in so polar a crystal, and no distortion that would trap it was calculated. (+1/0) isn't settled: at a charge of +1, its electron might trap itself in so polar a crystal, and no distortion that would trap it was calculated. It isn't known whether the defect can turn negative.", "Counting from the valence-band top, the study from r²SCAN's energies, in the same gap, has (+4/+3) at 2.85 eV; (+3/+2) unsettled at 2.95 eV; (+2/+1) not settled; (+1/0) not settled. That study's energy at a charge of +3 isn't plain r²SCAN's, whose self-interaction tends to spread a carrier. The trapped electron's energy is taken from its orbital, as calculated in the same structure without that carrier. Not all of that study's levels are settled.", "At a charge of +4, it has 5 O at 1.84 to 2.07 Å, and 3 Pb atoms have moved 0.6 to 0.7 Å away from it. At a charge of +3, with one unpaired electron and 68% of the atoms' spin on one Ti, it has 5 O at 1.81 to 2.07 Å, and one Pb atom has moved 0.8 Å away from it. At a charge of +2, it has 5 O at 1.88 to 2.07 Å.", "At a charge of +3, HSE06 leaves a force of 1.1 eV/Å, net of any in the perfect cell, on an atom, so that state might gain up to some tenths of an eV by relaxing. With self-interaction taken out, the study in r²SCAN traps an electron 0.46 eV from the conduction-band bottom, at a charge of +3. Methods can differ by half an eV or more on such a carrier, even on one structure."]}, "run_times": {"this_property": ["Our DFT code, r²SCAN single point (22 atoms, 36 k-points): 9 s on 4 vCPUs (AMD EPYC).", "Our DFT code, HSE06 single point with band energies (22 atoms, 36 k-points, bands at 5 k-points): 2.2 min on 16 vCPUs (AMD EPYC).", "Our DFT code, r²SCAN single point with band energies (22 atoms, 80 k-points, bands at 4 k-points): 13 s on 4 vCPUs (AMD EPYC).", "Our DFT code, r²SCAN DFPT Γ-point phonons, permittivity and Born charges with their ground state (22 atoms, 60 k-points, further k-points of its own for the field's response): 64 s on 16 vCPUs (AMD EPYC).", "pydefect, finite-size charge corrections, 23 runs: 2 to 6 s each on 4 vCPUs, summing to 62 s.", "Its runs, timed or not, include those on the perfect crystal, and the semilocal search for the defect's structures."]}}